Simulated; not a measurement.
{"formula": "ZrS2", "space_group": "P6_3mc", "property": "Seebeck coefficient against doping and temperature", "of": {"carriers": "electrons"}, "method": {"name": "Boltzmann equation at a constant relaxation time, on HSE06's bands with spin–orbit coupling, as our own script fitted them to its levels and r²SCAN's", "program": "The DFT code and BoltzTraP2 26.3.1", "known_error": "In our only tests with gaps over 1 eV in r²SCAN, on three oxides and TiCoSb, whose gaps reach 2.2 eV, it fell short of all 14 measured coefficients, typically by a third. Our checks add no k-points between the lines that a note describes, so a value can occasionally be off by several times what they show, above all where many bands cross near an edge, as in a supercell."}, "notes": ["Each mass is that of one parabolic band with as many electrons and the same conductivity or Seebeck coefficient.", "While one sign of carrier conducts, the coefficient depends on how the relaxation time changes with energy, and not on its length. The second set of values has scattering in proportion to the density of states, which in doped crystals missed measurements by more, nearly always falling short, and sometimes had the wrong sign.", "Doping only moves the Fermi level in the static crystal's bands, which is crude at 10²¹ per cm³. Phonon drag and polarons are left out, and whether the crystal can be so doped or so heated isn't calculated.", "The remaining notes are on the crystal's structure and ground state.", "The gap in r²SCAN+rVV10 is typically 20 to 30% too narrow, by our tests."], "caution": "Some of these results are doubtful; see the notes after them.", "structure": {"cell": {"a": 3.677, "c": 11.854}, "sites": [["Zr", "2b", "1/3", "2/3", 0], ["S", "2a", 0, 0, 0.1216], ["S", "2b", "1/3", "2/3", 0.3785]], "relaxed_in": "r²SCAN+rVV10", "starting_structure": "a calculated one from the Open Quantum Materials Database"}, "values": {"net_doping_per_cm3": [1e+18, 1e+19, 1e+20, 1e+21], "seebeck_coefficient_microvolt_per_K": {"300 K": [-658, -460, -267, -96], "600 K": [-738, -539, -342, -151], "900 K": [-777, -579, -381, -186]}, "seebeck_coefficient_with_scattering_by_density_of_states_microvolt_per_K": {"300 K": [-604, -406, -218, -84], "600 K": [-706, -508, -313, -135], "900 K": [-754, -556, -358, -168]}, "seebeck_coefficient_by_axis_microvolt_per_K": {"a": {"300 K": [-660, -462, -268, -97], "600 K": [-739, -540, -343, -151], "900 K": [-778, -580, -382, -186]}, "c": {"300 K": [-601, -403, null, null], "600 K": [null, null, null, null], "900 K": [null, null, null, null]}}, "conductivity_over_relaxation_time_1e18_per_ohm_m_s": {"300 K": [0.039, 0.39, 3.9, 37], "600 K": [0.037, 0.37, 3.7, 36], "900 K": [0.035, 0.35, 3.5, 34]}, "conductivity_over_relaxation_time_by_axis_1e18_per_ohm_m_s": {"a": {"300 K": [0.057, 0.57, 5.7, 55], "600 K": [0.055, 0.55, 5.5, 53], "900 K": [0.053, 0.53, 5.2, 51]}, "c": {"300 K": [0.003, 0.03, null, null], "600 K": [null, null, null, null], "900 K": [null, null, null, null]}}, "undoped_seebeck_coefficient_microvolt_per_K": {"900 K": -138}, "undoped_seebeck_coefficient_with_scattering_by_density_of_states_microvolt_per_K": {"900 K": 358}, "undoped_seebeck_coefficient_by_axis_microvolt_per_K": {"a": {"900 K": -614}, "c": {"900 K": 1056}}, "undoped_conductivity_over_relaxation_time_1e18_per_ohm_m_s": {"900 K": 0.00042}, "undoped_conductivity_over_relaxation_time_by_axis_1e18_per_ohm_m_s": {"a": {"900 K": 0.00045}, "c": {"900 K": 0.00036}}, "undoped_carriers_of_each_sign_per_cm3": {"900 K": 6500000000000000.0}, "fermi_level_above_the_conduction_band_bottom_eV": {"300 K": [-0.13, -0.07, -0.01, 0.09], "600 K": [-0.32, -0.2, -0.08, 0.08], "900 K": [-0.52, -0.34, -0.16, 0.05]}, "conductivity_mass_in_electron_masses": {"300 K": [0.72, 0.73, 0.73, 0.76], "600 K": [0.76, 0.76, 0.76, 0.79], "900 K": [0.79, 0.79, 0.8, 0.82]}, "seebeck_mass_in_electron_masses": {"300 K": [3.6, 3.6, 3.6, 3.4], "600 K": [3.3, 3.3, 3.3, 3.1], "900 K": [3.0, 3.0, 3.0, 2.8]}, "highest_power_factor_over_relaxation_time_1e10_W_per_m_K2_s": {"300 K": 39, "600 K": 82, "900 K": 120}, "doping_at_that_power_factor_per_cm3": {"300 K": 5e+20, "600 K": 8e+20, "900 K": 1e+21}, "seebeck_coefficient_at_that_power_factor_microvolt_per_K": {"300 K": -147, "600 K": -166, "900 K": -186}, "gap_of_these_bands_eV": 1.77}, "ground_state": {"method": "r²SCAN+rVV10", "program": "dft", "energy_above_hull_meV_per_atom": 0, "magnetic_order": "none"}, "notes_on_the_results": {"notes": ["The bands are r²SCAN's, corrected by a fit to HSE06's own levels at 53 k-points. Near the edges the fit misses a point that is left out of it by about 3 meV, on average.", "The bands have a gap of 1.77 eV, against a gap of 1.29 eV in r²SCAN with spin–orbit coupling.", "Within 0.3 eV of their bottom, the conduction bands have minima at M (3 valleys) and at L (3 valleys, 0.04 eV higher). Valleys with a barrier of under 15 meV between them count as one. Where two bands cross, the interpolation can make the crossing look like a valley.", "The sums count the calculated bands' states within 1.2 eV of the band edges, with BoltzTraP2's limit on the Fermi function's argument (fd._FD_XMAX) set to 60. For the second set, our script finds the mean squared velocity at each energy in bins of 0.005 meV, on up to eight randomly shifted k-meshes.", "BoltzTraP2 interpolated the bands from 237 k-points that symmetry leaves distinct, and misses further points near the edges by about 1 meV. The crystal's lattice planes lie up to 11.9 Å apart, so each k-point near a band edge was put on a line of 16 across the zone, at right angles to those planes. As a check, the sums were repeated with lines of half as many, and with a Fourier series that is smoother from one line to the next, each time with other random shifts. That changes the given tables of Seebeck coefficients and conductivities by 5% or less, with a coefficient's size taken as at least 86 μV/K and at most 500. Any that it changes by over 5%, or doesn't give, is null, as is an axis's coefficient wherever its conductivity is. So is any mass or power factor that rests on one, or itself changes by over 10%, or whose best doping isn't settled. The values along an axis are null wherever it conducts under 2% as well as the best, since the fit's errors of a few meV can exceed the bands' own dispersion along it.", "The undoped values hang on the gap, and the coefficient above all on the assumption that electrons and holes have the same relaxation time. At 900 K the two sets disagree even in its sign, so the bands alone don't settle it. At 900 K they hold only for a perfect crystal, since a real one's defects can outnumber so few carriers. At 300 and 600 K so few carriers cross the gap that they aren't given.", "The values without an axis are for grains of all orientations side by side. It can conduct under 5% as well along c as it does at best, so the coefficient there is of little use.", "The highest power factor is sought among the dopings of 10¹⁷ to 10²¹ per cm³ that give the coefficient the carriers' own sign, and leave the Fermi level within 0.5 eV of the gap. At 900 K it is still rising at one of those limits."]}, "run_times": {"this_property": ["r²SCAN single point, 2 runs (6 atoms): 6 s (72 k-points) and 8 s (400 k-points) on 4 vCPUs (AMD EPYC).", "r²SCAN single point with band energies, 3 runs (6 atoms, 72 k-points): from 6 s (bands at 24 k-points) to 9 s (bands at 64 k-points) on 4 vCPUs (AMD EPYC), summing to 22 s.", "r²SCAN+SOC single point with band energies, 2 runs (6 atoms, 72 k-points): 9 s (bands at 42 k-points) and 16 s (bands at 120 k-points) on 16 vCPUs (AMD EPYC).", "r²SCAN+SOC single point with band energies, 2 runs (6 atoms, 72 k-points): 11 s (bands at 10 k-points) and 12 s (bands at 14 k-points) on 4 vCPUs (AMD EPYC).", "Gaussian-process model of a hybrid's correction to the bands, 3 runs: 1 to 2 s each on 4 vCPUs (AMD EPYC), summing to 5 s.", "HSE06+SOC single point with band energies, 2 runs (6 atoms, 72 k-points, light settings): 1.8 min (bands at 17 k-points) and 2.1 min (bands at 22 k-points) on 16 vCPUs (AMD EPYC).", "r²SCAN+SOC single point with band energies (6 atoms, 72 k-points, bands at 121 k-points): 23 s on 16 vCPUs (Intel Xeon).", "BoltzTraP2, band interpolation and Boltzmann transport, 3 runs (6 atoms, 20 bands): from 35 s (137 irreducible k-points) to 46 s (237 irreducible k-points) on 4 vCPUs (AMD EPYC), summing to 2.1 min.", "BoltzTraP2, band interpolation and search for valleys (6 atoms, 20 bands, 122 irreducible k-points): 6 s on 4 vCPUs (AMD EPYC).", "Together these used 87 vCPU-minutes."]}}